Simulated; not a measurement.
{"formula": "MgCo2Al3", "space_group": "P4/mmm", "property": "Bader charges", "method": {"name": "r²SCAN, with Bader's analysis of the density", "program": "our DFT code", "known_error": "In our tests on over 100 crystals, our DFT code's and VASP's mean charges of an element differed by 0.01 e in the median, and by about 0.3 e at most, in perchlorates, where our DFT code's match a calculation with all the electrons."}, "notes": ["Sites are numbered by element in the order of the structure's list, and are given only where an element's atoms differ by 0.05 e or more.", "A Bader charge is not an oxidation state: in a salt it's usually smaller, and in an alloy it also counts how the atoms share the space.", "Our own script averages the atoms' charges, and gives any maximum of the density on a bond between two like atoms of a non-metal or metalloid to those atoms.", "Electrons between the atoms, as in an electride, count as an atom's unless the density has a maximum there.", "The remaining notes are on the crystal's structure and ground state.", "r²SCAN puts the magnetic metals Cr, Fe and Co too low in energy beside many of their compounds, so one that has been made can seem unstable, most of all where that element is among its competing phases.", "r²SCAN can give a metal moments that are too large, or that the real one lacks, and can choose the wrong order."], "structure": {"cell": {"a": 2.892, "c": 9.863}, "sites": [["Mg", "1a", 0, 0, 0], ["Co", "2g", 0, 0, 0.3539], ["Al", "1d", 0.5, 0.5, 0.5], ["Al", "2h", 0.5, 0.5, 0.2215]], "relaxed_in": "r²SCAN", "starting_structure": "a calculated one from the Alexandria database"}, "values": {"mean_charges_e": {"Mg": 1.48, "Co": -2.29, "Al": 1.03}, "charges_of_unlike_sites_e": {"Al1": 1.92, "Al2": 0.59}, "mean_basin_volumes_Å3": {"Mg": 6.6, "Co": 20.0, "Al": 12.0}}, "ground_state": {"method": "r²SCAN", "program": "our DFT code", "energy_above_hull_meV_per_atom": 77, "magnetic_order": "ferromagnetic"}, "run_times": {"this_property": ["Our DFT code, r²SCAN single point with Bader charges (6 atoms, 1,152 k-points, spin-polarised): 45 s on 4 vCPUs (AMD EPYC)."]}}